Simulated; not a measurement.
{"formula": "TlNi2S2", "space_group": "I4/mmm", "property": "magnetic ordering temperature, exchange couplings and magnons", "method": {"name": "r²SCAN linear response, with a classical Monte Carlo", "program": "The DFT code and UppASD 6.0.2"}, "notes": ["The spins are turned slightly, with all the electrons free to relax, and the energy is mapped on E = −Σ J e·e over pairs of unit vectors, so a positive J favours parallel spins.", "The Curie–Weiss temperature is much rougher than an ordering temperature, and can have the wrong sign where couplings compete.", "A coupling's neighbours are the number of such pairs that an atom of its first site has, on average.", "The values leave out spin–orbit coupling.", "The remaining notes are on the crystal's structure and ground state.", "r²SCAN can give a metal moments that are too large, or that the real one lacks, and can choose the wrong order."], "caution": "Some of these results are doubtful; see the notes after them.", "structure": {"cell": {"a": 3.671, "c": 13.64}, "sites": [["Tl", "2a", 0, 0, 0], ["Ni", "4d", 0, 0.5, 0.25], ["S", "4e", 0, 0, 0.3484]], "relaxed_in": "r²SCAN", "starting_structure": "a measured one from the Crystallography Open Database"}, "values": {"neel_temperature_K": 372, "mean_field_temperature_K": 1000, "curie_weiss_temperature_K": 963, "model_keeps_the_order": true, "magnon_bandwidth_meV": 874, "mean_spins_with_what_they_induce_μB": {"Ni": 1.28}, "chief_couplings": [{"pair": "Ni–Ni", "distance_Å": 2.6, "neighbours": 4, "spins": "parallel", "J_meV": 77.4}, {"pair": "Ni–Ni", "distance_Å": 3.67, "neighbours": 4, "spins": "parallel", "J_meV": 1.0}, {"pair": "Ni–Ni", "distance_Å": 5.19, "neighbours": 4, "spins": "parallel", "J_meV": -8.9}, {"pair": "Ni–Ni", "distance_Å": 5.8, "neighbours": 8, "spins": "parallel", "J_meV": -2.8}, {"pair": "Ni–Ni", "distance_Å": 7.34, "neighbours": 4, "spins": "parallel", "J_meV": -3.3}, {"pair": "Ni–Ni", "distance_Å": 8.21, "neighbours": 8, "spins": "parallel", "J_meV": 2.0}, {"pair": "Ni–Ni", "distance_Å": 8.96, "neighbours": 16, "spins": "opposed", "J_meV": -0.37}]}, "ground_state": {"method": "r²SCAN", "program": "dft", "energy_above_hull_meV_per_atom": 55, "magnetic_order": "antiferromagnetic", "kind_of_order_is_decided_in_this_method": false}, "notes_on_the_results": {"notes": ["In this calculation it is a metal. The moment on S (0.25 μB) counts as induced, and not as a spin. Induced moments are by Hirshfeld's partitioning.", "All of one atom's couplings add up to: Ni +259 meV. In such a sum each counts as positive where it favours this order. The model fades them out between 12 and 24 Å, and each sum is of the faded ones, though the chief couplings are given whole. In the model, parallel spins lie 5.0 meV per spin above this order, with the structure held.", "In the model this order is stable against every small turn, so no spiral, canting or other order lies lower.", "Couplings that oppose this order cancel 30% of those that favour it. The Monte Carlo's figure is sensitive to errors in that share.", "The magnons are from linear spin-wave theory without anisotropy, and long waves travel at 11 km/s in the fastest direction and 6.0 in the slowest. But the long waves depend too much on distant couplings for that to be given as a value. The higher magnons would be broadened by the electrons' spin flips.", "The response is on a k-mesh of 648 points, with a smearing of 0.1 eV.", "A metal's distant couplings converge slowly. In our test on 142 metals of up to 16 atoms, by the force theorem, a k-mesh 1.5 times as fine, with the couplings faded out by 36 Å, changed the mean-field temperature by a median 1%. It changed those stiffnesses and magnon speeds that we would give as values by a median 3%, and one in ten by over 14%, and it reversed the order's stability against small turns in 9 of the metals.", "With all its spins parallel, the crystal lies 2.4 meV per spin above this order in r²SCAN, which is far less than in the model. The long magnons' speed rests on that energy, so the model's is doubtful.", "The remaining notes are on the crystal's structure and ground state.", "Its cell's c ends 7% longer than in the measured structure from which it began, which is beyond the usual error.", "The magnetic order is undecided, since the lowest states are too close to rank with confidence."]}, "run_times": {"this_property": ["r²SCAN single point (10 atoms, 98 k-points, spin-polarised, light settings): 10 s on 4 vCPUs (AMD EPYC).", "r²SCAN single point with exchange couplings (10 atoms, 648 k-points, spin-polarised): 6.7 min on 16 vCPUs (Intel Xeon).", "UppASD, classical Heisenberg Monte Carlo temperature scan with the model's ground state and spin waves (4 spins and 2,500 couplings per cell, supercells of some thousands of spins): 10 min on 4 vCPUs (AMD EPYC).", "Together these used 2.5 vCPU-hours."]}}